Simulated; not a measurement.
{"material": "amorphous Ho₀.₇Si₀.₃O₁.₆₅ on GaN", "family": "amorphous insulators on GaN and silicon carbide", "design": {"channel": "GaN", "host": "Ho", "guest": "Si", "share": 0.3, "nitrogen": 0}, "what": "one cell of amorphous Ho₀.₇Si₀.₃O₁.₆₅", "formula": "Ho28O66Si12", "method": "Quenched from the melt with the learned potential PET-MAD, which also gave the vibrations, and relaxed with its cell in r²SCAN (our DFT code). The gap with vibrations is from one snapshot, so its difference from the gap at rest is noisy. A gap is at Γ. It passes over one filled level for every 20 anions, and up to as many empty ones that are spread over fewer than ten atoms. The optical permittivity is from r²SCAN in VASP.", "check_against_measurements": {"summary": "Barriers for holes were compared with 18 photoemission values from three groups, mostly of simple oxides on GaN. A change of insulator within one group's values was 0.63 eV off, against 1.03 eV for predicting no change, but among the metal oxides alone it was hardly better than predicting no change. Barriers for electrons failed the same check (1.6 eV off, no better than no change), and oxynitrides, the interface's own dipole and the other properties are unchecked.", "properties": {"barrier for holes": {"bar": "missed, with an error in a change of 0.63 eV, where 0.5 was allowed and predicting no change gives 1.03", "least_change_taken_as_resolved": "0.65 eV"}}, "failed": {"barrier for electrons": "an error in a change of 1.63 eV, against a bar of 0.50 and 1.60 for predicting no change"}}, "known_limit": "Against 12 measured cases on GaN and SiC, ten of this method's conduction edges were within about 0.8 eV, as often high as low. MgO's was about 3 eV too low, and that of an oxide of Al and Ti 1.5 eV too high. So a change in the barrier for electrons between insulators was no better than predicting none. Where our DFT code holds a lanthanide's 4f shell in the core, it uses pslibrary's PAW files with an added f projector. That projector was set by agreement with VASP, so a repeat in VASP isn't wholly independent.", "caveats": ["The learned potential treated Ho as Y. DFT has Ho with its 4f shell in the core, so the edges leave out any 4f levels.", "By our own rule, a cell is partly crystallised if its cations' strongest Bragg peak is over half a perfect crystal's. Glassy ones have 0.15 to 0.4 of it, and some lie between.", "The hybrid's gaps of these glasses can miss those of real films by about 2 eV either way. Silica's is 9.9 eV against a measured 8.9 (Afanas'ev and Stesmans, 2000), and MgO's barriers on GaN are 2.3 eV for holes and 0.1 for electrons, against a measured 1.2 and 2.8 (Supardan and colleagues, 2019)."], "quench_ps": 13.8, "partly_crystallised": false, "density_g_cm3": 6.693, "optical_permittivity_zz": 3.305, "gap_ev": {"r2scan": 4.169, "hse06": 5.197, "dielectric_dependent_pbe0": 6.408, "dielectric_dependent_pbe0_with_vibrations": 6.118}, "cations": {"Ho": {"anions_around": 6.321, "median_bond_angstrom": 2.283}, "Si": {"anions_around": 4.0, "median_bond_angstrom": 1.629}}, "largest_force_left_ev_angstrom": 0.019, "structure_from_learned_potential": {"lattice_angstrom": [[11.525, 0.0, 0.0], [0.0, 11.525, 0.0], [0.0, 0.0, 11.525]], "sites_fractional": [["O", 0.0799, 0.8068, 0.7311], ["O", 0.6513, 0.326, 0.5422], ["O", 0.8719, 0.3735, 0.79], ["O", 0.5127, 0.7736, 0.846], ["O", 0.9616, 0.3511, 0.325], ["O", 0.4339, 0.1602, 0.5969], ["Ho", 0.3165, 0.8342, 0.4337], ["Ho", 0.8071, 0.3643, 0.4278], ["Ho", 0.5038, 0.9333, 0.9665], ["Ho", 0.2592, 0.1721, 0.4875], ["Ho", 0.8337, 0.7864, 0.4062], ["Ho", 0.6759, 0.5018, 0.1794], ["Ho", 0.9768, 0.2143, 0.2025], ["O", 0.5048, 0.4491, 0.8383], ["O", 0.3361, 0.2337, 0.2961], ["O", 0.0071, 0.972, 0.6026], ["Ho", 0.3236, 0.534, 0.3993], ["O", 0.8277, 0.2001, 0.0799], ["O", 0.9937, 0.0082, 0.095], ["Ho", 0.0351, 0.4912, 0.2413], ["O", 0.8307, 0.1588, 0.3282], ["O", 0.0958, 0.2908, 0.8507], ["Si", 0.6214, 0.6213, 0.4077], ["Ho", 0.2471, 0.7198, 0.1323], ["O", 0.9628, 0.8927, 0.3102], ["O", 0.4584, 0.0212, 0.7916], ["O", 0.104, 0.576, 0.4081], ["O", 0.2971, 0.0137, 0.3883], ["O", 0.6608, 0.7361, 0.4762], ["Si", 0.207, 0.2081, 0.8189], ["Si", 0.5184, 0.1088, 0.6975], ["Ho", 0.4021, 0.0585, 0.2464], ["O", 0.309, 0.6958, 0.3018], ["Ho", 0.3957, 0.858, 0.7099], ["O", 0.5895, 0.5796, 0.0022], ["O", 0.2223, 0.4348, 0.2454], ["O", 0.1154, 0.7843, 0.5073], ["O", 0.5211, 0.1077, 0.0758], ["Ho", 0.4075, 0.6181, 0.885], ["O", 0.4652, 0.8692, 0.5442], ["O", 0.2198, 0.2258, 0.6794], ["O", 0.2402, 0.9291, 0.6156], ["Si", 0.0604, 0.649, 0.5173], ["Ho", 0.4893, 0.26, 0.962], ["O", 0.5489, 0.2267, 0.7749], ["Si", 0.9737, 0.6558, 0.0134], ["O", 0.1064, 0.591, 0.6439], ["Ho", 0.5181, 0.3133, 0.4126], ["O", 0.9811, 0.5477, 0.9201], ["O", 0.3489, 0.362, 0.5049], ["Ho", 0.8239, 0.0037, 0.6886], ["O", 0.6623, 0.3347, 0.2743], ["O", 0.9554, 0.9513, 0.8491], ["Si", 0.3344, 0.3537, 0.2182], ["O", 0.7965, 0.9398, 0.5042], ["O", 0.4433, 0.4292, 0.2644], ["O", 0.697, 0.8787, 0.2851], ["O", 0.4751, 0.8799, 0.2906], ["O", 0.6956, 0.9273, 0.9235], ["O", 0.9236, 0.6689, 0.5364], ["Ho", 0.9496, 0.0698, 0.4453], ["O", 0.2853, 0.575, 0.0133], ["O", 0.5187, 0.5397, 0.4518], ["O", 0.8662, 0.1727, 0.6017], ["O", 0.322, 0.2806, 0.8658], ["O", 0.079, 0.2004, 0.4973], ["Ho", 0.1471, 0.9411, 0.9774], ["Ho", 0.8897, 0.5523, 0.7209], ["Ho", 0.7001, 0.738, 0.9271], ["Si", 0.6263, 0.4843, 0.9032], ["O", 0.2017, 0.0827, 0.8766], ["O", 0.3443, 0.3222, 0.0811], ["Ho", 0.6868, 0.1626, 0.2153], ["Si", 0.5854, 0.8107, 0.2307], ["O", 0.2837, 0.7126, 0.7697], ["Ho", 0.8349, 0.0389, 0.9726], ["O", 0.5886, 0.6713, 0.2706], ["Ho", 0.7356, 0.272, 0.7059], ["O", 0.0421, 0.7681, 0.9426], ["O", 0.6346, 0.054, 0.64], ["O", 0.3199, 0.8615, 0.0053], ["Ho", 0.8863, 0.371, 0.9796], ["Si", 0.1101, 0.8812, 0.6154], ["O", 0.0778, 0.0793, 0.2888], ["Ho", 0.0157, 0.2865, 0.6509], ["O", 0.0528, 0.3527, 0.0878], ["O", 0.716, 0.5523, 0.8196], ["O", 0.5791, 0.8099, 0.0918], ["O", 0.8499, 0.4799, 0.1317], ["O", 0.1605, 0.8912, 0.1732], ["O", 0.8469, 0.7068, 0.0397], ["O", 0.8596, 0.7488, 0.7872], ["Si", 0.976, 0.8151, 0.824], ["O", 0.9069, 0.4244, 0.5779], ["O", 0.7386, 0.5474, 0.368], ["O", 0.2911, 0.4978, 0.7467], ["Ho", 0.1957, 0.4106, 0.9792], ["Ho", 0.6078, 0.9535, 0.459], ["Ho", 0.395, 0.3453, 0.6882], ["O", 0.6662, 0.3682, 0.9744], ["O", 0.5524, 0.1156, 0.3478], ["O", 0.3079, 0.6484, 0.5568], ["Si", 0.0468, 0.9594, 0.2208], ["O", 0.7971, 0.1351, 0.8231], ["O", 0.063, 0.6426, 0.1222], ["Si", 0.2461, 0.6125, 0.6776]]}, "structure_after_r2scan": {"lattice_angstrom": [[11.321, -0.263, 0.013], [-0.263, 11.531, -0.041], [0.013, -0.041, 11.43]], "sites_fractional": [["O", 0.073, 0.802, 0.7305], ["O", 0.6592, 0.3282, 0.5365], ["O", 0.8708, 0.3755, 0.7981], ["O", 0.5137, 0.7734, 0.8453], ["O", 0.9486, 0.3531, 0.3188], ["O", 0.4374, 0.1637, 0.5916], ["Ho", 0.3154, 0.8306, 0.4357], ["Ho", 0.806, 0.4012, 0.4279], ["Ho", 0.5071, 0.9347, 0.9653], ["Ho", 0.2581, 0.1721, 0.4797], ["Ho", 0.8357, 0.7896, 0.4072], ["Ho", 0.67, 0.5043, 0.18], ["Ho", 0.9801, 0.214, 0.2026], ["O", 0.4964, 0.4476, 0.8437], ["O", 0.3411, 0.2258, 0.2916], ["O", 0.0131, 0.9696, 0.596], ["Ho", 0.3285, 0.5292, 0.3984], ["O", 0.8308, 0.205, 0.0768], ["O", 0.0026, 0.0123, 0.097], ["Ho", 0.0415, 0.4896, 0.236], ["O", 0.8351, 0.1337, 0.31], ["O", 0.0967, 0.2829, 0.8441], ["Si", 0.6165, 0.6298, 0.4072], ["Ho", 0.2476, 0.7238, 0.1328], ["O", 0.9723, 0.8963, 0.3141], ["O", 0.4619, 0.0221, 0.7891], ["O", 0.0951, 0.5657, 0.4096], ["O", 0.2968, 0.0083, 0.3921], ["O", 0.6561, 0.7451, 0.4771], ["Si", 0.2063, 0.2007, 0.8123], ["Si", 0.5211, 0.1123, 0.6927], ["Ho", 0.399, 0.0496, 0.2454], ["O", 0.3035, 0.6899, 0.3025], ["Ho", 0.3979, 0.8547, 0.7106], ["O", 0.5836, 0.5825, 0.007], ["O", 0.2246, 0.4219, 0.2526], ["O", 0.1135, 0.7762, 0.5065], ["O", 0.5193, 0.106, 0.0741], ["Ho", 0.4048, 0.6172, 0.8862], ["O", 0.4671, 0.8696, 0.5442], ["O", 0.2225, 0.2202, 0.6727], ["O", 0.2448, 0.9197, 0.6179], ["Si", 0.053, 0.641, 0.5178], ["Ho", 0.4887, 0.2544, 0.9594], ["O", 0.5541, 0.232, 0.7712], ["Si", 0.9656, 0.6609, 0.0215], ["O", 0.099, 0.5841, 0.6459], ["Ho", 0.5209, 0.3046, 0.4117], ["O", 0.9716, 0.556, 0.9239], ["O", 0.351, 0.358, 0.5013], ["Ho", 0.8271, 0.0046, 0.6889], ["O", 0.6692, 0.339, 0.2792], ["O", 0.9555, 0.9543, 0.846], ["Si", 0.338, 0.3475, 0.2175], ["O", 0.7986, 0.942, 0.5044], ["O", 0.4519, 0.4254, 0.2622], ["O", 0.6993, 0.8735, 0.2844], ["O", 0.4733, 0.8784, 0.2921], ["O", 0.6991, 0.9282, 0.9295], ["O", 0.9147, 0.6618, 0.5367], ["Ho", 0.9509, 0.0744, 0.4447], ["O", 0.2799, 0.5748, 0.0168], ["O", 0.5199, 0.5387, 0.4563], ["O", 0.8786, 0.1685, 0.6064], ["O", 0.3237, 0.2755, 0.8617], ["O", 0.0801, 0.2148, 0.4902], ["Ho", 0.1503, 0.94, 0.9801], ["Ho", 0.8893, 0.5524, 0.7332], ["Ho", 0.6965, 0.74, 0.93], ["Si", 0.6197, 0.4851, 0.9101], ["O", 0.2008, 0.076, 0.8699], ["O", 0.3439, 0.3198, 0.0779], ["Ho", 0.6878, 0.1696, 0.2119], ["Si", 0.5815, 0.8089, 0.2297], ["O", 0.2816, 0.7068, 0.7714], ["Ho", 0.841, 0.0445, 0.9714], ["O", 0.576, 0.6699, 0.2699], ["Ho", 0.746, 0.2697, 0.698], ["O", 0.0354, 0.7752, 0.9473], ["O", 0.6391, 0.0611, 0.6347], ["O", 0.3212, 0.862, 0.0025], ["Ho", 0.8811, 0.3756, 0.9867], ["Si", 0.1094, 0.8757, 0.614], ["O", 0.0891, 0.0897, 0.2914], ["Ho", 0.0241, 0.2947, 0.6466], ["O", 0.0537, 0.3578, 0.0829], ["O", 0.714, 0.5506, 0.8259], ["O", 0.5706, 0.8092, 0.0903], ["O", 0.8497, 0.4874, 0.1362], ["O", 0.1743, 0.9032, 0.1762], ["O", 0.8384, 0.7099, 0.0493], ["O", 0.8502, 0.7485, 0.7921], ["Si", 0.9706, 0.8174, 0.826], ["O", 0.9023, 0.4222, 0.5875], ["O", 0.7396, 0.5681, 0.3629], ["O", 0.2851, 0.4908, 0.7478], ["Ho", 0.2027, 0.4032, 0.9726], ["Ho", 0.6111, 0.9552, 0.4543], ["Ho", 0.3974, 0.3436, 0.6859], ["O", 0.6564, 0.3731, 0.9882], ["O", 0.5534, 0.1145, 0.3444], ["O", 0.3064, 0.6401, 0.5568], ["Si", 0.0575, 0.9671, 0.2243], ["O", 0.7964, 0.1347, 0.8226], ["O", 0.0592, 0.6519, 0.129], ["Si", 0.2426, 0.6052, 0.6785]]}, "run_times": ["r²SCAN and HSE06 on the channel's crystal in our DFT code (4 atoms): 11 s on 16 vCPUs (Intel Xeon).", "melt, quench and vibrations of the glass with PET-MAD, 6 runs (106 atoms): 1,112 to 1,254 s each on 4 vCPUs (Intel Xeon).", "r²SCAN relaxation of the glass in our DFT code, 6 runs (106 atoms): 149 to 570 s each on 16 vCPUs (Intel Xeon).", "levels of the glass in our DFT code, once with HSE06 and twice with dielectric-dependent PBE0, 6 runs (106 atoms): 219 to 555 s each on 16 vCPUs (AMD EPYC, Intel Xeon).", "melt and quench of the insulator on the channel with PET-MAD, 10 runs (283 atoms): 516 to 6,582 s each on 16 vCPUs (AMD EPYC, Intel Xeon).", "r²SCAN relaxation of the stack in our DFT code, 10 runs (373 atoms): 454 to 994 s each on 16 vCPUs (Intel Xeon)."]}